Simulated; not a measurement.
{"formula": "Ti2O2F3", "space_group": "Cc", "property": "piezoelectric response", "method": {"name": "r²SCAN+U (U = 1.4 eV on Ti), from the Berry phases and stresses of strained cells, the Born charges and the vibrations at Γ, at 0 K, with those charges from Berry phases, and with the electronic permittivity in HSE06, in its magnetic order", "program": "dft", "known_error": "In our tests of r²SCAN on three crystals like wurtzite, d₃₃ was 2 to 20% from the measured one, and a soft crystal's coefficients, or those whose electrons' and atoms' parts largely cancel, can be much further off; none of those tests was on a magnet."}, "notes": ["Perturbation theory here doesn't take r²SCAN with spin, so the electronic permittivity, on which k² and g rest in part, is HSE06's. In our tests HSE06's electronic permittivity was 5% below the measured one in MnO, and 7 to 25% below PBEsol+U's in four oxides.", "The coefficients are the independent ones of one domain, in Voigt's notation, with x along a and y in the plane of a and b. e is for a held strain, and d for a free crystal. Both change sign in the inverted crystal.", "The remaining notes are on the crystal's structure and ground state.", "In our tests on five chlorides and bromides, the gap in r²SCAN with a U was up to 1.5 eV too narrow. We have tested no fluoride, whose gap may be several eV too narrow.", "r²SCAN+U can choose the wrong magnetic order, or give one to a crystal that really has none.", "A U can give moments to a compound with one d electron that really has none, as it does the metal SrVO₃, and VO₂, whose ions really pair.", "With a U, an order of the d orbitals can distort a crystal far more than it really does."], "caution": "The crystal's structure or ground state is in some doubt; see the notes after the results.", "structure": {"cell": {"a": 12.618, "b": 4.789, "c": 5.481, "beta": 103.42}, "sites": [["Ti", "4a", 0, 0.2352, 0], ["Ti", "4a", 0.1935, 0.2597, 0.4149], ["O", "4a", 0.0426, 0.061, 0.3216], ["O", "4a", 0.1333, 0.4299, 0.0669], ["F", "4a", 0.2407, 0.0661, 0.7485], ["F", "4a", 0.3488, 0.3892, 0.4548], ["F", "4a", 0.4471, 0.0557, 0.1887]], "relaxed_in": "r²SCAN+U (U = 1.4 eV on Ti)", "starting_structure": "a guess, made by putting other elements into another crystal's structure, and relaxing or resizing it with learned potentials"}, "values": {"largest_longitudinal_e_C_per_m2": 0.93, "largest_longitudinal_d_pC_per_N": 7.2, "largest_shear_d_pC_per_N": 13.0, "size_of_hydrostatic_d_pC_per_N": 1.8, "largest_longitudinal_g_mV_m_per_N": 33.8, "largest_thickness_coupling_k2_percent": 1.9, "largest_shear_thickness_coupling_k2_percent": 3.3, "largest_clamped_film_e31f_C_per_m2": 0.7, "largest_harvesting_figure_GPa": 1.9, "e_C_per_m2": {"e11": 0.06, "e12": 0.12, "e13": 0.0, "e15": -0.25, "e24": -0.76, "e26": 0.35, "e31": -0.53, "e32": -0.26, "e33": -0.24, "e35": 0.35}, "d_pC_per_N": {"d11": 0.6, "d12": 0.4, "d13": -1.4, "d15": -7.9, "d24": -6.1, "d26": 7.3, "d31": -2.8, "d32": 0.3, "d33": 0.8, "d35": 11.0}, "elastic_constants_GPa": {"C11": 236, "C12": 68.7, "C13": 51.3, "C22": 167, "C23": 85.2, "C33": 173, "C44": 107, "C55": 35.4, "C66": 36.7, "C15": 6.0, "C25": -16.6, "C35": -23.0, "C46": -14.5}}, "ground_state": {"method": "r²SCAN+U", "program": "dft", "energy_above_hull_meV_per_atom": 17, "magnetic_order": "antiferromagnetic", "kind_of_order_is_decided_in_this_method": false}, "notes_on_the_results": {"notes": ["The longitudinal e is largest in size along (x, y, z) = (−0.42, 0.69, 0.59), at −0.93 C/m². Of that, −0.02 comes from the electrons with the atoms held, and −0.91 from the atoms' shifts.", "A plate's most nearly longitudinal thickness vibration has a coupling k² of up to 1.9%, with the plate's normal along (x, y, z) = (−0.52, 0.78, 0.36). Along it, the static permittivity with the cell held is 20.9, and the stiffness against stretching is 203 GPa. A shear thickness vibration's k² is up to 3.3%, with the normal along b. Its motion is along (x, y, z) = (−0.21, 0.00, 0.98), with an e of 0.81 C/m² in size and a stiffness at zero field of 110 GPa. The static permittivity along that normal is 19.7.", "In a film that its substrate holds in the plane, the transverse coefficient e₃₁,f, which is the charge on its faces for a stretch in the plane, is up to 0.70 C/m² in size, with the film's normal along (x, y, z) = (0.15, 0.00, 0.99). With that normal, e₃₁,f is −0.70 C/m² for a stretch along (x, y, z) = (0.99, 0.00, −0.15), against −0.14 for one across that. Of the −0.70, +0.34 comes from the electrons with the atoms held, and −1.04 from the atoms' shifts, to which the vibration at 122 cm⁻¹ (62% Ti and 33% F, by kinetic energy) gives −1.32. The harvesting figure e₃₁,f²/ε is up to 1.9 GPa, with the normal along (x, y, z) = (0.17, 0.00, 0.98), where the film's relative permittivity is 30.0.", "In size, the largest longitudinal d is 7.2 pC/N, along (x, y, z) = (−0.74, 0.00, 0.67). The largest voltage coefficient g of a plate with electrodes on its faces, which is d over the free crystal's permittivity, both along its normal, is 33.8 mV m/N, along (x, y, z) = (−0.86, 0.00, 0.51). The largest shear coefficient of any cut is 13.0 pC/N in size, with the field along c, which is (x, y, z) = (−0.23, 0.00, 0.97), and the shear in a plane that contains the field. The hydrostatic coefficient, which is the polarisation that an equal pressure on all sides gives, is 1.8 pC/N in size.", "For comparison, the crystal was relaxed again and calculated wholly in PBEsol, with a U of 4 eV on Ti. Its volume there is 1.1% larger. Its gap on the k-mesh is then 1.77 eV. That gives a largest longitudinal e of 0.99 C/m² and d of 7.1 pC/N. That relaxation, and any run in PBEsol with phonons or Berry phases, count in this record's times, but not in its values.", "The remaining notes are on the crystal's structure and ground state.", "The crystal's relaxation began in space group P-1 with 14 atoms in the primitive cell, and didn't keep that symmetry.", "Against the structure on which the magnetic orders were first compared, the lowest one's relaxation strains the crystal by up to 1.1% and shifts atoms by up to 0.11 Å."]}, "run_times": {"this_property": ["r²SCAN+U finite-difference Γ-point phonons with their ground state (14 atoms, 162 k-points, spin-polarised): 20 min on 16 vCPUs (AMD EPYC).", "r²SCAN+U single point with Berry-phase polarisation, 52 runs (14 atoms, spin-polarised): from 39 s (448 k-points) to 2.6 min (900 k-points) on 16 vCPUs (AMD EPYC), summing to 61 min.", "HSE06 single point (14 atoms, 60 k-points, spin-polarised): 7.9 min on 16 vCPUs (AMD EPYC).", "HSE06 DFPT permittivity and Born charges with their ground state (14 atoms, 60 k-points, further k-points of its own for the field's response, spin-polarised): 9.2 min on 32 vCPUs (AMD EPYC).", "PBEsol+U single point, 4 runs (14 atoms, spin-polarised): from 9 s (36 k-points, light settings) to 21 s (60 k-points) on 4 vCPUs (AMD EPYC), summing to 61 s.", "PBEsol+U single point (14 atoms, 240 k-points, spin-polarised): 25 s on 16 vCPUs (AMD EPYC).", "PBEsol+U search for the lowest filling of the orbitals, 2 runs (14 atoms, 15 k-points, spin-polarised, light settings): 10 to 78 s each on 4 vCPUs (AMD EPYC).", "PBEsol+U relaxation (14 atoms, 60 k-points, spin-polarised, 10 steps): 26 s on 16 vCPUs (AMD EPYC).", "PBEsol+U single point with band energies, 2 runs (14 atoms, 240 k-points, spin-polarised): 26 s (bands at 61 k-points) and 35 s (bands at 235 k-points) on 16 vCPUs (AMD EPYC).", "PBEsol+U DFPT Γ-point phonons, permittivity and Born charges with their ground state (14 atoms, 100 k-points, further k-points of its own for the field's response, spin-polarised): 5.0 min on 16 vCPUs (AMD EPYC).", "PBEsol+U single point with Berry-phase polarisation, 9 runs (14 atoms, 294 k-points, spin-polarised): 29 to 44 s each on 16 vCPUs (AMD EPYC), summing to 5.2 min.", "Together these used 32 vCPU-hours."]}}